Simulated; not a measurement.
{"formula": "PaVCo2H6", "space_group": "R-3m", "property": "optical response and colour of a metal", "method": {"name": "r²SCAN", "program": "dft", "known_error": "In our tests on 21 metals, its reflectance near 633 nm missed the measured one by 4 percentage points in the median, but by 19 to 28 in copper, TiN and AuAl₂, and in an earlier test by 38 in VN."}, "notes": ["The spectrum is that of independent particles, without local fields or spin–orbit coupling. The free electrons' damping isn't calculated, but taken as 0.1 eV. The transitions between bands are smeared by 0.1 eV, and their lifetimes, which would smooth peaks and dips, are left out.", "A reflectance is a flat surface's at normal incidence, and the colour is that of its mirror reflection in daylight. They and ε are means over polarisations. The film is free-standing and has that mean ε, and the sunlight is AM1.5G. The sphere is far smaller than the wavelength, and a value for a range is a mean over photon energy. The dip is the lowest clear local minimum from 390 to 750 nm, and its place is only rough.", "These are the figures of the magnetic order that is given, and can change much with that order. The plasma energy and colour can be far off if the moments are false. Correlation, which makes the electrons of a narrow f band heavier, is left out, so the real plasma energies are probably lower. r²SCAN misplaces the f levels of Pa, so the transitions from or to them are unreliable.", "The lowest plasmon is taken as the first energy at which ε₁ rises through zero with an ε₂ under 2, or under 5 if that zero is sharp. The strongest peak of energy loss can lie far higher. Over 8 eV ε₁ often grazes zero, so the plasmon can be many eV wide, and another zero could have counted. Its energy hasn't been tested against measurement.", "The remaining notes are on the crystal's structure and ground state.", "Few compounds of Pa have been made, so a missing competing phase is likelier than usual.", "DFT can miss strong correlation in the 5f bands of protactinium, so the real states at the Fermi level may be quite different.", "r²SCAN can give a metal moments that are too large, or that the real one lacks, and can choose the wrong order."], "values": {"unscreened_plasma_energy_of_free_electrons_eV": 1.6, "least_unscreened_plasma_energy_over_polarisations_eV": 1.24, "polarisation_of_plasmon_and_onset": "across c", "lowest_plasmon_eV": 15.98, "interband_onset_eV": null, "reflectance_percent": {"450 nm": 44, "550 nm": 47, "633 nm": 44, "650 nm": 45}, "permittivity_at_633_nm": {"ε1": 8.8, "ε2": 16}, "dip_in_reflectance": {"wavelength_nm": 480, "reflectance_percent": 43}, "interband_ε2": {"0.5 eV": 27, "0.75 eV": 17, "1 eV": 24, "1.25 eV": 16, "1.5 eV": 17, "2 eV": 15, "3 eV": 15, "5 eV": 7.3}, "colour_CIELAB": {"L*": 73, "a*": -1, "b*": 1, "C*": 2}, "sunlight_absorbed_by_an_opaque_piece_percent": 54, "daylight_through_a_10_nm_film_percent": 27, "width_of_hyperbolic_range_eV": 0.0, "absorption_of_a_small_sphere_in_water_um2_per_um3": {"400 to 700 nm": 12, "700 to 1350 nm": 4.9}, "mean_interband_ε2_from_800_to_2500_nm": 19}, "structure": {"cell": {"a": 4.318, "c": 14.578}, "sites": [["Pa", "3a", 0, 0, 0], ["V", "3b", 0, 0, 0.5], ["Co", "6c", 0, 0, 0.2038], ["H", "18h", 0.1553, 0.8447, 0.4001]], "relaxed_in": "r²SCAN", "starting_structure": "a calculated one from the Alexandria database"}, "ground_state": {"method": "r²SCAN", "program": "dft", "energy_above_hull_meV_per_atom": 0, "magnetic_order": "ferromagnetic"}, "notes_on_the_results": {"notes": ["The free electrons' plasma energy is 1.60 eV (1.8 across c and 1.2 along c). The plasmon is given for light polarised across c, where the crystal conducts best. That polarisation's ε₁ first rises through zero at 0.50 eV, but with an ε₂ of 28 that is too damped to count as a plasmon. The lowest zero that is sharp, or has little loss, is the plasmon at 15.98 eV.", "Up to 8 eV, the mean ε₂ of the transitions between bands has local peaks of 24 at 1.0 eV and 7.4 at 5.2 eV. For light polarised across c, the ε₂ of the transitions between bands is already over 1 at 0.3 eV, the lowest energy that is looked at, so no onset is given. A clear window, in which it stays under 1 just above the plasmon, is looked for only where the plasmon lies under 5 eV.", "At 633 nm, depending on the polarisation, it reflects 43% across c and 47% along c, a contrast of 4 points.", "Between 0.5 and 5 eV, a small sphere of it in water absorbs with its most prominent peak at 4.21 eV, where its cross-section for each volume is 57 μm² per μm³ and ε is −0.38 + 6.0i. The sphere's plasmon needs ε₁ near −3.5 and a small ε₂.", "From 5.55 eV to 5.96 eV, ε₁ is negative for one polarisation and positive for another, and that is the widest of several such stretches. But to count as hyperbolic it has to be larger in size than ε₂ in both, and no such range is 0.05 eV wide. Within that stretch it comes nearest at 5.72 eV, where ε is 1.8 + 6.1i across c and −0.94 + 7.6i along c."]}, "run_times": {"this_property": ["r²SCAN single point with independent-particle optics (10 atoms, 1,600 k-points, 57 empty bands, k·p interpolation between the k-points, spin-polarised): 3.7 min on 16 vCPUs (Intel Xeon)."]}}